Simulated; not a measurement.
{"material": "Hf₃Si₂ on InAlAs₂(110)", "family": "semiconductors under one contact", "design": {"semiconductor": "InAlAs2", "face": "(110)", "contact": "Hf3Si2"}, "name": "Hf₃Si₂ on InAlAs₂(110)", "semiconductor": "InAlAs2", "semiconductor_face": "(110)", "contact": "Hf3Si2", "contact_structure": "U₃Si₂ type", "contact_space_group": "P4/mbm", "spin": "none, so any magnetic order is left out", "terminating_element": null, "segregated_element": null, "method": "Periodic cells of alternating semiconductor and contact, each with two interfaces and its own orientation of the contact, which takes the strain. The learned potential PET-MAD chose each cell's endings and arrangement. Our DFT code then relaxed all but the semiconductor's middle in r²SCAN (PAW, 480 eV). A barrier joins r²SCAN's Fermi level to the bulk's HSE06 band edges through the electrostatic potential in that middle, with spin–orbit coupling in the valence edge. It and the interface energy are means of the cell's two interfaces. The interface energy is against the bulk semiconductor and the strained contact, whose strain energy is the learned potential's, at the chemical potentials given, which are in the middle of any range that is left free, and against the pure element for any added atoms. That with no reservoir has each cell at the potentials that favour it least, of those that the two crystals allow with the difference between the two mixed elements held as given. A relaxation has settled once its forces are under 0.12 eV/Å and the next step promises under 0.03 eV, or once they are under 0.35 eV/Å and two steps have gained under 0.03 eV.", "check_against_measurements": {"summary": "The calculated electron barriers were compared with 84 published values, for cleanly laid metals and a few silicides on 16 semiconductors, and their difference between two semiconductors under one contact was 0.42 eV off (root mean square), or 0.38 eV without two partly finished cases. Diamond, SiC, GaN and ZnO were then set aside, as their barriers had been 0.6 to 1.2 eV off in separate checks of changing the contact, and on the other eleven it was 0.30 eV off, against 0.58 eV for predicting none, with barriers that were 0.16 eV too low on average, and nearly 0.4 eV on ZnS, ZnTe and CdTe. The difference between two contacts on one III–V crystal was worse than predicting none, and so was that between two nitrides or other such compounds on Si or Ge. On Ge, counting a later comparison, six of the seven contacts that were calculated under 0.35 eV measure 0.49 to 0.60. The ordered alloys, InAs, GaSb, AlSb, AlP, BP, BAs, BeTe, CdSe, the polar faces of CdS, compound contacts on any of these but Si and Ge, hole barriers, interface energies and the effect of changing the face are unchecked.", "properties": {"electron barrier": {"bar": "missed, with an error in a change of 0.42 eV, against a bar of 0.40 and 1.50 for predicting no change, once two partly finished cases are counted", "least_change_taken_as_resolved": "0.45 eV"}}, "failed": {"a barrier's change between two contacts on one III–V crystal": "an error in a change of 0.22 eV, against a bar of 0.40 and 0.17 for predicting no change", "a barrier's change between two nitrides or other such compounds on Si or Ge": "an error in a change of 0.36 eV, against a bar of 0.40 and 0.26 for predicting no change"}}, "notes": ["with one cell, the barrier is that of the arrangement found, and another search could give a different one", "arsenic's chemical potential is against its layers as r²SCAN relaxed them, which lie much further apart than in grey arsenic", "every interface is clean and at 0 K; the search lets the outer 3 to 4 Å of each crystal mix, which for a reactive metal can take up most or all of the contact, as that may be only 11 Å thick", "the search is short and can miss the lowest arrangement, and the barriers have no image lowering or band bending", "the k-mesh is shifted to leave out the zone's centre, so states at a band's very edge aren't sampled; a negative barrier means that the Fermi level lies in the band, and its size is rough", "VASP supplied the band edges' small steps from the k-mesh to the true extrema, and the spin–orbit shift", "the two mixed elements' chemical potentials differ as the energies of formation of InAs and AlAs do, or as nearly as the contact allows", "InAlAs₂ is an ordered crystal, which stands for the alloy with equal parts"], "caution": "Some of these results are doubtful; see the notes after them.", "electron_barrier_eV": 0.78, "hole_barrier_eV": 0.58, "hse06_band_gap_eV": 1.36, "interface_energy_J_per_m2": 0.85, "interface_energy_with_no_reservoir_J_per_m2": 1.55, "values_are": "means over the cells", "cells_without_a_result": 0, "barrier_standard_error_eV": 0.19, "barrier_standard_error_is": "from the difference between a cell's two interfaces", "chemical_potentials_against_the_elements_eV": {"In": -0.37, "Al": -0.85, "As": -0.37, "Hf": -0.7, "Si": -1.05}, "cells": [{"contact_face": "(110)", "contact_strains_percent": [2.9, -1.4], "area_angstrom2": 73.6, "formula": "Al18As40Hf31In18Si16", "electron_barrier_eV": 0.78, "hole_barrier_eV": 0.58, "interface_energy_J_per_m2": 0.85, "rough_electron_barriers_at_the_semiconductors_upper_and_lower_faces_from_the_field_in_its_middle_eV": [0.59, 0.97], "k_mesh": [4, 4, 1], "largest_force_eV_per_angstrom": 0.288, "relaxation_settled": true, "thickest_mixed_layer_angstrom": 0.9, "contact_atoms": 47, "contact_atoms_over_3.6_angstrom_from_the_semiconductors": 28, "structure_from_the_learned_potential": {"lattice_angstrom": [[4.156, 5.901, 0.0], [-8.311, 5.901, 0.0], [2.335, -1.383, 37.532]], "species": ["Si", "Si", "Hf", "Hf", "Si", "Hf", "Si", "Hf", "Si", "Si", "Hf", "Hf", "Hf", "Hf", "In", "Hf", "Hf", "Hf", "As", "In", "As", "As", "As", "As", "Al", "Al", "Al", "As", "As", "In", "In", "As", "As", "In", "Al", "Al", "Al", "As", "As", "As", "As", "As", "As", "In", "In", "In", "Al", "As", "Al", "As", "Al", "As", "As", "As", "As", "In", "In", "In", "Al", "As", "Al", "As", "Al", "As", "As", "As", "As", "In", "In", "In", "Al", "As", "Al", "As", "Al", "As", "As", "As", "As", "In", "In", "In", "As", "Al", "Al", "Al", "As", "As", "As", "As", "As", "In", "As", "Hf", "Hf", "Hf", "Hf", "Hf", "Hf", "Hf", "Hf", "Si", "Si", "Si", "Hf", "Si", "Hf", "Si", "Hf", "Hf", "Si", "Si", "Si", "Hf", "Hf", "Hf", "Hf", "Hf", "Hf", "Hf", "Hf", "Si", "Si"], "cartesian_positions_angstrom": [[-0.654, 2.426, -17.396], [-2.728, 3.907, -17.332], [-4.132, 11.546, -17.281], [-6.207, 8.602, -17.28], [1.44, 5.369, -17.299], [-1.279, 9.522, -17.268], [-0.639, 6.847, -17.3], [-3.35, 6.581, -17.263], [-5.759, 6.087, -16.036], [-3.73, 9.074, -15.969], [1.43, 7.607, -15.726], [-0.677, 4.596, -15.707], [2.421, 4.695, -14.845], [-3.763, 4.693, -14.814], [0.363, 1.749, -14.81], [-1.653, 7.596, -14.746], [-2.741, 10.641, -13.996], [-4.837, 7.625, -13.972], [0.429, 6.038, -13.73], [-1.823, 3.214, -13.099], [-0.804, 9.214, -12.812], [-2.79, 6.234, -12.738], [-4.84, 9.837, -12.589], [-6.501, 6.958, -11.812], [-4.675, 5.378, -11.429], [-0.42, 6.764, -11.38], [3.922, 5.78, -11.104], [2.067, 7.424, -11.138], [0.015, 4.803, -9.555], [-1.867, 8.484, -9.579], [-6.304, 8.896, -9.546], [-4.01, 10.218, -9.207], [-4.216, 4.53, -9.2], [-1.976, 3.173, -9.149], [0.02, 5.896, -7.3], [-4.126, 11.754, -7.26], [-4.198, 5.971, -7.235], [-6.288, 7.306, -7.368], [-2.072, 7.217, -7.257], [2.118, 7.241, -7.252], [-4.156, 4.554, -5.194], [-4.156, 10.455, -5.194], [0.0, 4.554, -5.194], [-2.078, 8.852, -5.194], [2.078, 2.951, -5.194], [-2.078, 2.951, -5.194], [-4.156, 5.901, -3.117], [-2.078, 7.249, -3.117], [4.156, 5.901, -3.117], [-6.233, 7.249, -3.117], [0.0, 5.901, -3.117], [2.078, 7.249, -3.117], [-4.156, 4.554, -1.039], [-4.156, 10.455, -1.039], [0.0, 4.554, -1.039], [-2.078, 8.852, -1.039], [2.078, 2.951, -1.039], [-2.078, 2.951, -1.039], [-4.156, 5.901, 1.039], [-2.078, 7.249, 1.039], [4.156, 5.901, 1.039], [-6.233, 7.249, 1.039], [0.0, 5.901, 1.039], [2.078, 7.249, 1.039], [-4.156, 4.554, 3.117], [-4.156, 10.455, 3.117], [0.0, 4.554, 3.117], [-2.078, 8.852, 3.117], [-6.233, 8.852, 3.117], [-2.078, 2.951, 3.117], [-4.156, 5.901, 5.194], [-2.078, 7.249, 5.194], [4.156, 5.901, 5.194], [-6.233, 7.249, 5.194], [0.0, 5.901, 5.194], [2.078, 7.249, 5.194], [0.071, 4.403, 7.138], [-4.201, 10.431, 7.154], [-4.18, 4.527, 7.316], [-2.091, 8.895, 7.234], [-6.202, 8.704, 7.419], [-2.085, 2.893, 7.444], [-2.109, 6.978, 8.963], [0.093, 5.873, 9.041], [-4.27, 11.856, 9.115], [-4.267, 5.778, 9.448], [-6.369, 7.282, 9.804], [2.049, 7.31, 9.823], [-4.46, 9.795, 10.492], [-0.133, 4.527, 11.008], [-2.06, 10.246, 11.08], [-1.433, 7.579, 11.329], [-3.427, 4.844, 11.645], [1.828, 3.185, 12.067], [3.867, 6.152, 12.1], [-1.526, 3.135, 12.68], [0.824, 6.246, 12.811], [-5.536, 6.257, 12.853], [-3.546, 9.119, 13.002], [-0.426, 9.177, 13.644], [-2.461, 6.194, 13.751], [0.662, 1.8, 14.028], [2.724, 4.735, 14.073], [-2.464, 3.969, 15.278], [0.25, 4.273, 15.284], [-0.352, 6.942, 15.306], [2.361, 7.216, 15.292], [-4.54, 5.456, 15.326], [-3.108, 11.105, 15.319], [-5.19, 8.134, 15.329], [-2.437, 8.416, 15.366], [0.652, 1.789, 16.514], [2.726, 4.729, 16.523], [-2.442, 6.191, 17.026], [-0.366, 9.146, 17.029], [-1.423, 3.257, 17.761], [0.653, 6.205, 17.778], [-5.565, 6.193, 17.78], [-3.492, 9.155, 17.792], [1.695, 3.259, 18.521], [3.761, 6.202, 18.516], [-3.49, 4.729, 19.034], [-1.421, 7.686, 19.053]]}, "structure_relaxed_in_r2scan": {"lattice_angstrom": [[4.156, 5.901, 0.0], [-8.311, 5.901, 0.0], [2.302, -1.358, 37.609]], "species": ["Si", "Si", "Hf", "Hf", "Si", "Hf", "Si", "Hf", "Si", "Si", "Hf", "Hf", "Hf", "Hf", "In", "Hf", "Hf", "Hf", "As", "In", "As", "As", "As", "As", "Al", "Al", "Al", "As", "As", "In", "In", "As", "As", "In", "Al", "Al", "Al", "As", "As", "As", "As", "As", "As", "In", "In", "In", "Al", "As", "Al", "As", "Al", "As", "As", "As", "As", "In", "In", "In", "Al", "As", "Al", "As", "Al", "As", "As", "As", "As", "In", "In", "In", "Al", "As", "Al", "As", "Al", "As", "As", "As", "As", "In", "In", "In", "As", "Al", "Al", "Al", "As", "As", "As", "As", "As", "In", "As", "Hf", "Hf", "Hf", "Hf", "Hf", "Hf", "Hf", "Hf", "Si", "Si", "Si", "Hf", "Si", "Hf", "Si", "Hf", "Hf", "Si", "Si", "Si", "Hf", "Hf", "Hf", "Hf", "Hf", "Hf", "Hf", "Hf", "Si", "Si"], "cartesian_positions_angstrom": [[-0.646, 2.426, -17.431], [-2.716, 3.898, -17.363], [-4.119, 11.536, -17.298], [-6.189, 8.583, -17.314], [1.444, 5.354, -17.362], [-1.269, 9.516, -17.283], [-0.623, 6.833, -17.326], [-3.347, 6.568, -17.277], [-5.758, 6.08, -16.054], [-3.708, 9.04, -15.975], [1.479, 7.575, -15.755], [-0.646, 4.572, -15.712], [2.413, 4.649, -14.921], [-3.778, 4.655, -14.852], [0.387, 1.765, -14.852], [-1.618, 7.607, -14.775], [-2.754, 10.63, -13.979], [-4.795, 7.584, -13.924], [0.469, 6.043, -13.763], [-1.906, 3.1, -13.148], [-0.896, 9.218, -12.744], [-2.776, 6.203, -12.722], [-4.934, 9.89, -12.618], [-6.515, 6.997, -11.804], [-4.7, 5.393, -11.452], [-0.441, 6.767, -11.404], [3.904, 5.782, -11.117], [2.048, 7.421, -11.118], [0.019, 4.812, -9.554], [-1.886, 8.49, -9.597], [-6.305, 8.913, -9.507], [-4.024, 10.234, -9.201], [-4.234, 4.551, -9.214], [-1.996, 3.204, -9.155], [0.016, 5.909, -7.298], [-4.146, 11.764, -7.257], [-4.204, 5.964, -7.236], [-6.294, 7.304, -7.352], [-2.083, 7.227, -7.258], [2.108, 7.267, -7.26], [-4.156, 4.554, -5.194], [-4.156, 10.455, -5.194], [0.0, 4.554, -5.194], [-2.078, 8.852, -5.194], [2.078, 2.951, -5.194], [-2.078, 2.951, -5.194], [-4.156, 5.901, -3.117], [-2.078, 7.249, -3.117], [4.156, 5.901, -3.117], [-6.233, 7.249, -3.117], [0.0, 5.901, -3.117], [2.078, 7.249, -3.117], [-4.156, 4.554, -1.039], [-4.156, 10.455, -1.039], [0.0, 4.554, -1.039], [-2.078, 8.852, -1.039], [2.078, 2.951, -1.039], [-2.078, 2.951, -1.039], [-4.156, 5.901, 1.039], [-2.078, 7.249, 1.039], [4.156, 5.901, 1.039], [-6.233, 7.249, 1.039], [0.0, 5.901, 1.039], [2.078, 7.249, 1.039], [-4.156, 4.554, 3.117], [-4.156, 10.455, 3.117], [0.0, 4.554, 3.117], [-2.078, 8.852, 3.117], [-6.233, 8.852, 3.117], [-2.078, 2.951, 3.117], [-4.156, 5.901, 5.194], [-2.078, 7.249, 5.194], [4.156, 5.901, 5.194], [-6.233, 7.249, 5.194], [0.0, 5.901, 5.194], [2.078, 7.249, 5.194], [0.071, 4.414, 7.131], [-4.197, 10.413, 7.151], [-4.154, 4.528, 7.308], [-2.074, 8.896, 7.232], [-6.213, 8.702, 7.419], [-2.06, 2.886, 7.43], [-2.098, 6.983, 8.976], [0.121, 5.894, 9.042], [-4.264, 11.839, 9.106], [-4.247, 5.757, 9.462], [-6.342, 7.244, 9.817], [2.084, 7.321, 9.759], [-4.386, 9.769, 10.481], [-0.082, 4.513, 10.985], [-1.968, 10.206, 11.086], [-1.383, 7.567, 11.339], [-3.393, 4.901, 11.67], [1.838, 3.158, 12.027], [3.818, 6.166, 12.101], [-1.505, 3.203, 12.76], [0.744, 6.199, 12.887], [-5.564, 6.229, 12.898], [-3.519, 9.194, 13.025], [-0.438, 9.17, 13.646], [-2.489, 6.233, 13.784], [0.642, 1.824, 14.04], [2.702, 4.727, 14.085], [-2.486, 3.988, 15.329], [0.233, 4.286, 15.308], [-0.371, 6.965, 15.349], [2.346, 7.224, 15.278], [-4.56, 5.46, 15.365], [-3.138, 11.126, 15.334], [-5.196, 8.143, 15.323], [-2.449, 8.442, 15.399], [0.638, 1.799, 16.543], [2.712, 4.735, 16.554], [-2.467, 6.212, 17.062], [-0.386, 9.16, 17.06], [-1.442, 3.28, 17.804], [0.642, 6.224, 17.826], [-5.593, 6.21, 17.823], [-3.508, 9.167, 17.832], [1.664, 3.271, 18.554], [3.737, 6.227, 18.557], [-3.511, 4.739, 19.073], [-1.428, 7.698, 19.102]]}}], "notes_on_the_results": {"notes": ["in cell 1 the two interfaces together are rich in the semiconductor's anions, as the search could choose among a face's endings and add atoms; a real contact with fewer to draw on could have another barrier", "the search could add or remove atoms at the chemical potentials given, as if from a reservoir, and the interface energy includes what that gained; had the two crystals been their only source, with pure elements left over or the alloy's proportions shifted, the same cells would give 1.55 J/m², or less if those elements reacted in turn"]}, "run_times": ["structure search with the learned potential PET-MAD, 2 runs (123 to 188 atoms): 547 to 781 s each on 16 vCPUs (Intel Xeon).", "r²SCAN relaxation in our DFT code (123 atoms): 295 s on 16 vCPUs (AMD EPYC).", "r²SCAN single point in our DFT code (123 atoms): 871 s on 16 vCPUs (AMD EPYC)."]}